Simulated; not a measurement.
{"formula": "SbCl2F5", "space_group": "P-1", "property": "electric field gradients and quadrupole couplings", "method": {"name": "r²SCAN+rVV10", "program": "dft", "known_error": "In our tests on 74 crystals, 83 quadrupole couplings of various elements lay typically 10% from the measured ones, and within 25% four times in five, though small ones can be far off."}, "notes": ["The gradients are for atoms at rest. Vzz is the tensor's principal value of largest size. A coupling is the size of eQVzz/h, for the isotope's tabulated quadrupole moment Q (Stone, IAEA, INDC(NDS)-0833, 2021). A site's number counts its element's sites in the structure's order.", "Spin–orbit coupling is left out, which can move the gradients at and beside Sb. In our tests it moved some heavy elements' by next to nothing, and Bi's in Bi₂Se₃ by over half.", "The remaining notes are on the crystal's structure and ground state.", "The gap of a halide in r²SCAN+rVV10 is typically 25 to 35% too narrow, by our tests."], "values": {"sites": {"Sb": {"Vzz_1e21_V_per_m2": 35.8, "asymmetry": 0.07, "isotope": "121Sb", "quadrupole_coupling_size_MHz": 470, "highest_NQR_line_MHz": 141}, "Cl": {"Vzz_1e21_V_per_m2": 56.0, "asymmetry": 0.02, "Vzz_axis": "towards a neighbouring Cl", "isotope": "35Cl", "quadrupole_coupling_size_MHz": 111, "highest_NQR_line_MHz": 55.3}, "F1": {"Vzz_1e21_V_per_m2": 19.1, "asymmetry": 0.01}, "F2": {"Vzz_1e21_V_per_m2": 17.8, "asymmetry": 0.17}, "F3": {"Vzz_1e21_V_per_m2": 18.3, "asymmetry": 0.16}}}, "structure": {"cell": {"a": 4.041, "b": 6.315, "c": 6.211, "alpha": 99.54, "beta": 89.97, "gamma": 85.64}, "sites": [["Sb", "1a", 0, 0, 0], ["Cl", "2i", 0.3997, 0.5339, 0.3619], ["F", "1d", 0.5, 0, 0], ["F", "2i", 0.0347, 0.7114, 0.0296], ["F", "2i", 0.0099, 0.9233, 0.6992]], "relaxed_in": "r²SCAN+rVV10", "starting_structure": "a calculated one from the Alexandria database"}, "ground_state": {"method": "r²SCAN+rVV10", "program": "dft", "energy_above_hull_meV_per_atom": 40, "magnetic_order": "none"}, "notes_on_the_results": {"notes": ["By Löwdin's projections, Cl's p orbital along the axis of Vzz holds 1.05 electrons, and the two across it 1.98 each on average. These counts move charge from anions to cations, so they compare only between sites with like neighbours, and to about 0.03 electron. In our tests such counts followed large changes of a gradient, but not always those of about 10%."]}, "run_times": {"this_property": ["r²SCAN+rVV10 single point with electric field gradients (8 atoms, 240 k-points): 8 s on 16 vCPUs (Intel Xeon).", "r²SCAN+rVV10 single point (8 atoms, 240 k-points): 14 s on 16 vCPUs (Intel Xeon).", "Together these used 5.9 vCPU-minutes."]}}